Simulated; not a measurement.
{"formula": "RhCu2", "space_group": "Cm", "property": "relaxed structure and formation energy", "method": {"name": "r²SCAN", "program": "dft", "known_error": "On alloys and other crystals with few anions or none in our tests, it missed measured formation enthalpies by 0.05 eV per atom and volumes by 1.5% on average. Its competing phases and elements may have used any of our builds. Put on one zero, their energies agreed within 0.13 meV per atom in nine of ten, but about one magnetic run in fifty ended in another state."}, "notes": ["A learned potential took the relaxation's first steps, and DFT finished it. No distortion of lower symmetry was looked for, except any that an order of spins or orbitals brings, so the crystal may be unstable against one.", "The hull is built from a list of measured and predicted phases of these elements, in the same method. Most of those were relaxed by a learned potential and then loosely by DFT, which in a few left the potential's cell as it was.", "In our tests the cohesive energies of 22 transition metals missed by 0.4 eV per atom on average, and a compound carries its elements' errors in proportion.", "The states at the Fermi level are averaged over about 0.1 eV.", "A label such as Rh1 counts that element's sites, in the structure's order.", "The formation energy is relative to fcc Rh and fcc Cu."], "caution": "Some of these results are doubtful; see the notes after them.", "structure": {"cell": {"a": 9.587, "b": 2.62, "c": 6.172, "beta": 105.83}, "sites": [["Rh", "2a", 0, 0, 0], ["Rh", "2a", 0.3366, 0, 0.6617], ["Cu", "2a", 0.0583, 0, 0.5959], ["Cu", "2a", 0.3858, 0, 0.272], ["Cu", "2a", 0.6682, 0, 0.3288], ["Cu", "2a", 0.7181, 0, 0.9371]], "relaxed_in": "r²SCAN", "before_relaxation": {"source": "a calculated one from the Alexandria database", "space_group": "Cm", "cell": {"a": 9.704, "b": 2.658, "c": 6.241, "beta": 105.75}, "sites": [["Rh", "2a", 0, 0, 0], ["Rh", "2a", 0.3348, 0, 0.6604], ["Cu", "2a", 0.056, 0, 0.5944], ["Cu", "2a", 0.3842, 0, 0.2698], ["Cu", "2a", 0.6671, 0, 0.3283], ["Cu", "2a", 0.7169, 0, 0.9343]]}}, "values": {"formation_energy_eV_per_atom": 0.046, "energy_above_hull_meV_per_atom": 46, "cohesive_energy_eV_per_atom": 4.36, "band_gap_eV": 0.0, "states_at_fermi_level_per_eV_per_atom": 0.53, "unenhanced_sommerfeld_coefficient_mJ_per_K2_per_mol_of_atoms": 1.24, "density_g_per_cm3": 10.24, "volume_Å3_per_atom": 12.43, "magnetic_order": "antiferromagnetic", "kind_of_order_is_decided_in_this_method": true, "net_moment_μB_per_formula_unit": 0.0, "dimensions_of_bonding": 3, "is_polar": true, "nearest_neighbours_Å": {"Cu–Cu": 2.55, "Rh–Cu": 2.57}, "neighbours": {"Rh1": "8 Cu at 2.58 to 2.70 Å and 4 Rh (2 at 2.60 and 2 at 2.62 Å) [anticuboctahedron]", "Rh2": "8 Cu at 2.57 to 2.64 Å and 4 Rh (2 at 2.60 and 2 at 2.62 Å) [anticuboctahedron]", "Cu1": "8 Cu at 2.55 to 2.62 Å and 4 Rh (1 at 2.59, 2 at 2.62 and 1 at 2.70 Å) [anticuboctahedron]", "Cu2": "9 Cu at 2.57 to 2.63 Å and 3 Rh (1 at 2.57 and 2 at 2.60 Å) [anticuboctahedron]", "Cu3": "8 Cu at 2.55 to 2.63 Å and 4 Rh (2 at 2.58 and 2 at 2.59 Å) [anticuboctahedron]", "Cu4": "5 Rh (2 at 2.58, 1 at 2.62 and 2 at 2.64 Å) and 7 Cu (1 at 2.59, 4 at 2.60 and 2 at 2.62 Å) [anticuboctahedron]"}, "lowest_mixture_of_other_formulas": [{"formula": "Cu", "share_of_atoms": 0.667}, {"formula": "Rh", "share_of_atoms": 0.333}], "energy_above_that_mixture_meV_per_atom": 46}, "notes_on_the_results": {"notes": ["Another structure of this formula, one from Alexandria in space group P-3m1, lies 11 meV per atom below the crystal. That structure has a formation energy of 0.035 eV per atom and 12.4 Å³ per atom, and is listed with 3 atoms in its primitive cell. On its own mesh of k-points, that structure's gap is zero in r²SCAN.", "DFT often gives a metal weak moments that the real one lacks, so this one's may not be real."]}, "run_times": {"relaxation_and_ground_state": ["The learned potential PET-MAD, first guess at the structure, which DFT may not use (6 atoms): 13 s on 4 vCPUs (Intel Xeon).", "r²SCAN single point, 7 runs (6 atoms): from 8 s (480 k-points, light settings) to 29 s (480 k-points, spin-polarised, light settings) on 4 vCPUs, summing to 2.2 min.", "r²SCAN single point, 11 runs (spin-polarised): from 15 s to 80 s (both of those: 12 atoms, 240 k-points, light settings) on 16 vCPUs, summing to 8.4 min.", "r²SCAN relaxation, 2 runs (6 atoms): 28 s (1,152 k-points, 4 steps) and 35 s (480 k-points, spin-polarised, 5 steps) on 16 vCPUs (Intel Xeon).", "r²SCAN single point with band energies, 2 runs (12 atoms, 576 k-points, bands at 221 k-points, spin-polarised): 74 to 78 s each on 16 vCPUs (Intel Xeon).", "Together these used 3.3 vCPU-hours."]}}